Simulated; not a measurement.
{"formula": "V3Mo8", "space_group": "C2/m", "property": "plasma frequency and Fermi velocity", "method": {"name": "r²SCAN", "program": "The DFT code and BoltzTraP2 26.3.1", "known_error": "In our tests on 28 metals, its plasma frequencies missed the measured ones by 13% in the median and were mostly too high, most of all in the magnets Fe and FeSn, at 1.7 and 2.6 times the measured."}, "notes": ["The sums over the Fermi surface are at 300 K, without spin–orbit coupling. The plasma frequency is Drude's, unscreened. All electrons are taken to have one mean free path λ, which isn't calculated. Correlations that make electrons heavier are left out."], "caution": "Some of these results are doubtful; see the notes after them.", "structure": {"cell": {"a": 9.805, "b": 3.105, "c": 11.178, "beta": 105.15}, "sites": [["V", "2a", 0, 0, 0], ["V", "4i", 0.0902, 0, 0.6352], ["Mo", "4i", 0.1816, 0, 0.2734], ["Mo", "4i", 0.2731, 0, 0.909], ["Mo", "4i", 0.3646, 0, 0.5445], ["Mo", "4i", 0.4544, 0, 0.1821]], "relaxed_in": "r²SCAN", "starting_structure": "a calculated one from the Alexandria database"}, "values": {"plasma_frequency_eV": 6.75, "rms_fermi_velocity_1e5_m_per_s": 7.15, "resistivity_times_mean_free_path_1e-16_ohm_m2": 8.29, "lowest_plasma_frequency_eV": 6.37, "highest_plasma_frequency_eV": 7.14, "resistivity_times_mean_free_path_along_best_axis_1e-16_ohm_m2": 7.63, "resistivity_times_mean_free_path_along_worst_axis_1e-16_ohm_m2": 9.0}, "ground_state": {"method": "r²SCAN", "program": "dft", "energy_above_hull_meV_per_atom": 3, "magnetic_order": "none"}, "notes_on_the_results": {"notes": ["The plasma frequency is 7.14 eV along b, 6.71 at 3° from c and 6.37 at 3° from the normal to the bc plane, with a root mean square of 6.75. On their own k-mesh, these sums have 0.51 states per eV and atom at the Fermi level.", "The resistivity times λ is 7.63 × 10⁻¹⁶ Ω m² along b, 8.37 at 8° from c and 9.00 at 8° from the normal to the bc plane, with a harmonic mean of 8.29.", "A check of the slopes at some points suggests that the interpolation makes the plasma frequency about 4% too low."]}, "run_times": {"this_property": ["r²SCAN single point with band energies, 17 runs (11 atoms, 324 k-points): from 16 s (bands at 132 k-points) to 40 s (bands at 1,091 k-points) on 16 vCPUs (AMD EPYC), summing to 7.5 min.", "BoltzTraP2, band interpolation and Boltzmann transport, 4 runs (11 atoms): from 8 s (8 bands, 132 irreducible k-points) to 47 s (10 bands, 2,731 irreducible k-points) on 4 vCPUs (AMD EPYC), summing to 80 s.", "BoltzTraP2, band interpolation and Boltzmann transport (11 atoms, 10 bands, 7,641 irreducible k-points): 4.3 min on 32 vCPUs (AMD EPYC).", "Together these used 4.4 vCPU-hours."]}}